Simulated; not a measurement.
{"formula": "V5Ru6Pt", "space_group": "Immm", "property": "optical response and colour of a metal", "method": {"name": "r²SCAN", "program": "dft", "known_error": "In our tests on 21 metals, its reflectance near 633 nm missed the measured one by 4 percentage points in the median, but by 19 to 28 in copper, TiN and AuAl₂, and in an earlier test by 38 in VN."}, "notes": ["The spectrum is that of independent particles, without local fields or spin–orbit coupling. The free electrons' damping isn't calculated, but taken as 0.1 eV. The transitions between bands are smeared by 0.1 eV, and their lifetimes, which would smooth peaks and dips, are left out.", "A reflectance is a flat surface's at normal incidence, and the colour is that of its mirror reflection in daylight. They and ε are means over polarisations. The film is free-standing and has that mean ε, and the sunlight is AM1.5G. The sphere is far smaller than the wavelength, and a value for a range is a mean over photon energy.", "The lowest plasmon is taken as the first energy at which ε₁ rises through zero with an ε₂ under 2, or under 5 if that zero is sharp. The strongest peak of energy loss can lie far higher. Over 8 eV ε₁ often grazes zero, so the plasmon can be many eV wide, and another zero could have counted. Its energy hasn't been tested against measurement."], "values": {"unscreened_plasma_energy_of_free_electrons_eV": 2.73, "least_unscreened_plasma_energy_over_polarisations_eV": 2.24, "polarisation_of_plasmon_and_onset": "along a", "lowest_plasmon_eV": 11.0, "interband_onset_eV": null, "reflectance_percent": {"450 nm": 67, "550 nm": 65, "633 nm": 65, "650 nm": 65}, "permittivity_at_633_nm": {"ε1": 8.7, "ε2": 48}, "interband_ε2": {"0.5 eV": 87, "0.75 eV": 60, "1 eV": 54, "1.25 eV": 49, "1.5 eV": 50, "2 eV": 48, "3 eV": 36, "5 eV": 9.7}, "colour_CIELAB": {"L*": 84, "a*": 1, "b*": -2, "C*": 2}, "sunlight_absorbed_by_an_opaque_piece_percent": 34, "daylight_through_a_10_nm_film_percent": 8, "width_of_hyperbolic_range_eV": 0.0, "absorption_of_a_small_sphere_in_water_um2_per_um3": {"400 to 700 nm": 6.0, "700 to 1350 nm": 2.4}, "mean_interband_ε2_from_800_to_2500_nm": 56}, "structure": {"cell": {"a": 4.087, "b": 6.54, "c": 12.195}, "sites": [["V", "2a", 0, 0, 0], ["V", "4i", 0, 0, 0.3552], ["V", "4j", 0.5, 0, 0.1828], ["Ru", "4h", 0, 0.2833, 0.5], ["Ru", "8l", 0, 0.227, 0.1703], ["Pt", "2d", 0.5, 0, 0.5]], "relaxed_in": "r²SCAN", "starting_structure": "a calculated one from the Alexandria database"}, "ground_state": {"method": "r²SCAN", "program": "dft", "energy_above_hull_meV_per_atom": 71, "magnetic_order": "none"}, "notes_on_the_results": {"notes": ["The free electrons' plasma energy is 2.73 eV (3.2 along a, 2.2 along b and 2.7 along c). The plasmon is given for light polarised along a, where the crystal conducts best. That polarisation's ε₁ first rises through zero at 0.82 eV, but with an ε₂ of 53 that is too damped to count as a plasmon. The lowest zero that is sharp, or has little loss, is the plasmon at 11.00 eV.", "For light polarised along a, the ε₂ of the transitions between bands is already over 1 at 0.3 eV, the lowest energy that is looked at, so no onset is given. A clear window, in which it stays under 1 just above the plasmon, is looked for only where the plasmon lies under 5 eV.", "At 633 nm, depending on the polarisation, it reflects 63% along a, 65% along b and 66% along c, a contrast of 3 points.", "The absorption of a small sphere of it in water has no strong, clear peak between 0.5 and 5 eV, but rises to 40 μm² per μm³ by 5 eV. The sphere's plasmon needs ε₁ near −3.5 and a small ε₂.", "From 0.3 eV, the lowest energy that is looked at, to 0.81 eV, ε₁ is negative for one polarisation and positive for another, and that is the widest of several such stretches. But to count as hyperbolic it has to be larger in size than ε₂ in both, and no such range is 0.05 eV wide. Within that stretch it comes nearest at 0.59 eV, where ε is −30 + 75i along a, 26 + 66i along b and 8.1 + 81i along c."]}, "run_times": {"this_property": ["r²SCAN single point with independent-particle optics (12 atoms, 432 k-points, 203 bands, k·p interpolation between the k-points): 6.1 min on 4 vCPUs (Intel Xeon)."]}}